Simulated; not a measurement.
{"formula": "CaMoO4", "space_group": "I4_1/a", "property": "the elastic constants, and the bulk, shear and Young's moduli", "method": {"name": "small strains, starting from the crystal as relaxed in AM05", "program": "VASP 6.6.1", "run_in": "AM05", "as_run": ["VASP strained the relaxed crystal, in AM05."], "in_general": "The cell is strained slightly along each independent direction, its atoms are relaxed, and the elastic constants are read from the stresses, in the ground state's own method and magnetic order. The moduli are Hill's means for a dense polycrystal at 0 K. They say how a perfect crystal gives at first, and nothing of when it yields or breaks. Our DFT code, VASP or ABINIT gives the forces and stresses, and our own scripts fit the constants to them. Outside our DFT code they also relax the atoms, and they correct VASP's stress for its cutoff."}, "notes": ["VASP strained the relaxed crystal, in AM05."], "structure": {"origin_choice": 2, "cell": {"a": 5.227, "c": 11.397}, "sites": [["Ca", "4a", 0, 0.25, 0.125], ["Mo", "4b", 0, 0.25, 0.625], ["O", "16f", 0.1491, 0.0069, 0.7097]], "relaxed_in": "AM05", "starting_structure": "a measured one from the Crystallography Open Database"}, "values": {"bulk_modulus_in_GPa": 75, "shear_modulus_in_GPa": 35, "Young's_modulus_in_GPa": 91}, "notes_on_the_results": {"notes": ["Elastic constants in GPa (atoms relaxed under strains of about 1%, x along a and y in the plane of a and b): C₁₁ = 135, C₁₂ = 56.2, C₁₃ = 45.5, C₃₃ = 117, C₄₄ = 30.8, C₆₆ = 38.0, C₁₆ = −12.4.", "A polycrystal, by Hill's mean: bulk modulus 75.3 GPa, shear modulus 34.9 GPa, Young's modulus 90.6 GPa, Poisson's ratio 0.30."]}, "run_times": {"this_calculation": ["The learned potential PET-OMat, finite-difference Hessian to precondition DFT's relaxation, 5 runs (12 atoms): 9 to 11 s each on 4 vCPUs (AMD EPYC), summing to 51 s.", "VASP, AM05 relaxation in a fixed cell for the elastic constants, 5 runs (12 atoms, 128 k-points): from 65 s (2 steps) to 4.4 min (4 steps) on 16 vCPUs, summing to 14 min.", "Together these used 3.7 vCPU-hours."]}}